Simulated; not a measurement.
{"material": "amorphous SiO₂/largely crystalline HfO₂ with an oxide layer of 50% Nb and 50% Ti", "family": "dipole layers between amorphous silica and largely crystalline hafnia", "design": {"dopant": "Nb", "codopant": "Ti", "share": 50}, "added_cations_1e14_per_cm2": {"Nb": 3.63, "Ti": 3.63}, "method": "Learned potentials made this structure. NEP89 quenched the two films, and PET-MAD relaxed them, and then, with every mass set to 25 u, melted the middle of the stack at 5000 K, held it at 3200 K for 4.5 ps, cooled it to 1400 K in 9 ps and then to 100 K, and relaxed it. r²SCAN at 500 eV (PAW, Γ point, dipole correction) then relaxed it for up to 12 steps, towards 0.12 eV/Å. Atoms tagged 0 stayed where the potentials put them, and those tagged 2 moved as one body. The undoped stacks' and crystalline oxides' values were calculated beforehand in the DFT code, with the same PAW files. A threshold shift is the vacuum step of a blank, which is the same stack with a layer of HfO₂, less this stack's.", "check_against_measurements": "This method missed its check: for six elements, differences between mean shifts were 0.32 V off, where 0.25 was allowed and predicting no change gives 0.44. That supports a large change's direction, and not its size. The other quantities are unchecked. No measured shift was compared for Nb. Measured with Ti alone, in other stacks: about +0.25 V for 1 nm of its oxide (Maeng et al., Applied Physics Letters 96, 082905, 2010).", "limits": "There is no silicon channel, gate metal or fixed charge, and the layer was put at the interface by hand. The potentials have no explicit long-range electrostatics. PET-MAD's energies favour large dipoles more than r²SCAN's do, so it probably exaggerates differences between layers. The slab's free faces can set its gap. The melt's height is fixed by an assumed volume for each oxide, which the added thickness mostly repeats.", "note": "This is one small glass. Its step scatters from glass to glass by 0.6 to 1.2 V, depending on the layer, so only the mean of many is a prediction. A state's shares are as the DFT code divides it among the atoms, and another division would give other shares.", "zero_of_the_shifts": "The blank only adds HfO₂ to HfO₂, which should shift nothing, yet its vacuum step lies 0.26 ± 0.05 V from that of the stack with no layer, for an unknown cause. So the zero of these shifts is unsure by about that much, and those from the blank were mostly more negative than the measured ones. This layer's mean shift is negative from the blank and positive from the stack with no layer, so the calculation doesn't show which way it moves a threshold.", "threshold_shift_of_all_cells_V": {"mean": -0.101, "standard_error": 0.06, "cells": 127, "mean_from_the_stack_with_no_layer": 0.162}, "r2SCAN": {"vacuum_step_hafnia_less_silica_eV": -1.575, "slab_gap_eV": 3.242, "highest_filled_state_shares": {"Si": 0.0, "O": 0.94, "Hf": 0.04, "Nb": 0.01, "Ti": 0.01}, "lowest_empty_state_shares": {"Si": 0.01, "O": 0.24, "Hf": 0.0, "Nb": 0.37, "Ti": 0.38}, "threshold_shift_V": -0.03, "largest_force_left_eV_per_angstrom": 0.542, "dopants": {"Nb": {"effective_coordination_number": 4.53, "oxygen_bond_angstrom": 1.918, "share_of_its_oxygens_on_Si": 0.29, "share_of_its_oxygens_on_Hf": 0.35}, "Ti": {"effective_coordination_number": 4.31, "oxygen_bond_angstrom": 1.854, "share_of_its_oxygens_on_Si": 0.35, "share_of_its_oxygens_on_Hf": 0.41}}, "Si_O_Si_bridges": 43, "oxygens_on_one_Si": 10, "O_O_bonds": 0}, "structure_from_the_learned_potentials": {"cell_angstrom": [10.5, 10.5, 30.0], "elements": "Si Si O O Si O O Si O Si Si Si O O O O Si Si O O O O Si O O O O O Si O Si O O O O O Si O Si O Si O O O O O O O O O Si O Si Si Si Si O Si O O O O O Si Si O O O O O O Si O Hf O Hf O O O O O O O O O Hf O Hf Hf O O O O O O Hf Hf O Hf Hf O O O O O O Hf Hf O Hf Hf Hf O O Hf O Hf O O Hf O Hf O O Hf Hf O Hf O O O O O O Hf O O O O Hf O Hf O O Nb O Ti Nb O O Ti O O O Ti O Ti Nb O O O O O Nb O O O O O O", "tags": "01100001000110100010110101011010010101101011100000010111000111101101010122212111112121121221121211112112222111212221222222221211222111221122111111111111111111111111111111", "positions_angstrom": [[4.136, 7.156, 6.62], [10.146, 7.991, 13.556], [7.529, 3.113, 11.568], [8.192, 3.64, 8.939], [0.783, 10.255, 6.272], [3.46, 0.611, 9.304], [5.888, 6.121, 8.839], [1.602, 4.187, 16.098], [10.328, 5.417, 8.217], [1.398, 2.364, 6.766], [1.23, 7.497, 6.191], [7.329, 7.95, 13.42], [10.202, 7.111, 12.2], [1.045, 3.868, 6.342], [2.402, 2.772, 10.174], [9.166, 0.664, 9.137], [3.33, 0.616, 7.697], [4.938, 7.411, 9.236], [2.901, 3.177, 15.871], [4.761, 0.127, 7.158], [2.483, 0.761, 20.25], [6.187, 6.907, 13.874], [5.347, 4.935, 7.817], [3.316, 0.808, 11.826], [4.253, 4.158, 8.726], [4.924, 8.893, 15.399], [7.31, 9.97, 7.373], [1.464, 6.588, 10.117], [8.971, 6.844, 11.179], [4.71, 5.647, 6.501], [8.599, 3.714, 10.507], [0.608, 2.029, 8.147], [0.932, 1.259, 5.637], [0.977, 0.667, 10.407], [3.703, 7.352, 8.179], [3.35, 4.971, 11.048], [5.804, 9.42, 7.442], [4.852, 2.787, 10.891], [2.072, 6.527, 14.192], [8.168, 1.87, 6.992], [10.421, 1.587, 9.567], [9.794, 10.191, 6.869], [8.767, 1.595, 15.778], [8.56, 1.444, 13.21], [1.556, 5.102, 14.747], [0.265, 6.257, 5.748], [1.03, 7.616, 7.821], [5.348, 8.243, 6.374], [2.071, 10.156, 7.291], [5.714, 8.797, 8.945], [7.937, 3.423, 7.365], [9.959, 2.812, 10.524], [8.584, 0.428, 7.616], [2.506, 1.168, 10.469], [3.729, 3.706, 10.171], [2.79, 6.47, 11.075], [6.418, 3.913, 7.188], [10.377, 4.962, 6.655], [2.784, 7.264, 5.764], [4.101, 7.379, 10.64], [2.466, 6.716, 12.644], [8.793, 5.25, 10.974], [8.119, 4.13, 17.043], [0.256, 6.779, 8.986], [4.512, 1.862, 12.19], [7.686, 7.623, 11.827], [2.973, 2.084, 7.068], [9.462, 7.416, 9.721], [0.846, 8.879, 5.421], [0.892, 7.6, 14.484], [8.918, 4.305, 6.41], [7.185, 2.254, 12.905], [3.627, 0.408, 24.515], [10.246, 7.406, 23.051], [6.113, 2.157, 22.751], [8.494, 5.732, 20.429], [6.11, 5.656, 22.758], [4.46, 7.431, 20.702], [4.729, 7.215, 17.262], [7.727, 2.066, 18.419], [4.936, 5.411, 19.025], [7.292, 7.492, 20.697], [0.861, 9.154, 22.759], [7.301, 5.945, 18.74], [0.859, 5.657, 22.764], [0.548, 7.426, 18.898], [7.408, 8.823, 18.53], [2.334, 2.157, 24.143], [6.306, 0.44, 18.613], [8.875, 3.905, 24.52], [8.836, 2.162, 22.556], [10.105, 9.575, 13.252], [10.061, 0.473, 20.87], [3.589, 2.163, 22.559], [7.54, 0.385, 20.278], [10.246, 3.906, 23.048], [3.95, 2.183, 20.407], [9.357, 9.667, 15.802], [0.824, 4.226, 19.207], [8.726, 2.209, 20.345], [6.111, 9.155, 22.756], [1.774, 6.066, 19.901], [10.044, 3.878, 20.93], [3.587, 9.154, 22.562], [3.624, 3.906, 24.518], [8.833, 5.655, 22.563], [2.332, 5.655, 24.148], [3.565, 9.394, 20.439], [4.802, 9.38, 18.834], [8.563, 9.095, 20.411], [2.332, 9.155, 24.146], [0.818, 0.288, 19.242], [8.875, 0.409, 24.51], [8.874, 7.406, 24.521], [7.581, 9.154, 24.144], [1.792, 1.036, 17.56], [10.249, 0.406, 23.043], [6.434, 3.905, 24.569], [3.584, 5.655, 22.561], [7.583, 2.157, 24.14], [3.624, 7.405, 24.516], [4.999, 0.407, 23.045], [6.436, 0.408, 24.569], [1.184, 3.904, 24.575], [3.586, 5.432, 20.445], [7.581, 5.655, 24.146], [10.259, 2.312, 18.863], [6.547, 4.069, 18.307], [1.186, 0.407, 24.569], [1.184, 7.408, 24.579], [6.433, 7.407, 24.572], [8.721, 7.579, 14.246], [4.892, 0.414, 20.953], [1.722, 8.968, 19.812], [4.996, 3.906, 23.044], [8.835, 9.152, 22.561], [4.835, 3.881, 21.042], [9.912, 7.48, 20.815], [0.861, 2.158, 22.756], [4.996, 7.404, 23.045], [4.42, 1.191, 15.412], [5.847, 7.332, 19.043], [1.736, 4.916, 17.522], [9.91, 5.624, 19.025], [2.446, 1.137, 15.833], [5.168, 2.166, 18.763], [9.155, 2.732, 17.077], [8.413, 8.361, 16.821], [0.258, 3.308, 16.301], [5.936, 1.182, 12.606], [4.793, 3.432, 14.829], [6.537, 3.056, 14.167], [4.508, 5.09, 14.296], [6.986, 9.476, 13.849], [5.789, 10.33, 15.098], [5.602, 4.661, 16.44], [3.316, 8.299, 16.539], [5.339, 6.379, 15.522], [7.074, 7.218, 16.267], [2.576, 9.807, 15.737], [3.921, 2.777, 13.359], [9.771, 7.281, 17.201], [6.662, 0.038, 16.684], [9.667, 0.529, 14.462], [3.3, 6.999, 15.181], [9.915, 9.317, 18.802], [2.526, 3.602, 20.048], [1.969, 7.855, 17.54], [0.935, 1.2, 14.63], [7.535, 3.888, 20.23]]}, "structure_after_r2SCAN": {"cell_angstrom": [10.5, 10.5, 30.0], "elements": "Si Si O O Si O O Si O Si Si Si O O O O Si Si O O O O Si O O O O O Si O Si O O O O O Si O Si O Si O O O O O O O O O Si O Si Si Si Si O Si O O O O O Si Si O O O O O O Si O Hf O Hf O O O O O O O O O Hf O Hf Hf O O O O O O Hf Hf O Hf Hf O O O O O O Hf Hf O Hf Hf Hf O O Hf O Hf O O Hf O Hf O O Hf Hf O Hf O O O O O O Hf O O O O Hf O Hf O O Nb O Ti Nb O O Ti O O O Ti O Ti Nb O O O O O Nb O O O O O O", "tags": "01100001000110100010110101011010010101101011100000010111000111101101010122212111112121121221121211112112222111212221222222221211222111221122111111111111111111111111111111", "positions_angstrom": [[4.136, 7.156, 6.62], [10.421, 7.988, 13.602], [7.646, 3.067, 11.534], [8.192, 3.64, 8.939], [0.783, 10.255, 6.272], [3.46, 0.611, 9.304], [5.888, 6.121, 8.839], [2.22, 4.386, 16.079], [10.328, 5.417, 8.217], [1.398, 2.364, 6.766], [1.23, 7.497, 6.191], [7.554, 8.037, 13.564], [10.304, 7.002, 12.325], [1.045, 3.868, 6.342], [2.442, 2.77, 10.196], [9.166, 0.664, 9.137], [3.33, 0.616, 7.697], [4.938, 7.411, 9.236], [3.369, 3.247, 15.882], [4.761, 0.127, 7.158], [3.343, 0.787, 19.941], [6.497, 6.964, 14.1], [5.347, 4.935, 7.817], [3.392, 0.797, 11.804], [4.253, 4.158, 8.726], [5.391, 9.246, 15.945], [7.31, 9.97, 7.373], [1.481, 6.553, 10.079], [9.082, 6.834, 11.272], [4.71, 5.647, 6.501], [8.674, 3.729, 10.481], [0.608, 2.029, 8.147], [0.932, 1.259, 5.637], [1.002, 0.668, 10.416], [3.703, 7.352, 8.179], [3.373, 4.983, 11.05], [5.804, 9.42, 7.442], [4.875, 2.85, 10.988], [2.347, 6.558, 14.107], [8.168, 1.87, 6.992], [10.443, 1.571, 9.561], [9.794, 10.191, 6.869], [9.421, 1.897, 15.535], [8.811, 1.263, 13.013], [1.952, 5.077, 14.627], [0.265, 6.257, 5.748], [1.03, 7.616, 7.821], [5.348, 8.243, 6.374], [2.071, 10.156, 7.291], [5.714, 8.797, 8.945], [7.937, 3.423, 7.365], [10.038, 2.844, 10.481], [8.584, 0.428, 7.616], [2.536, 1.17, 10.486], [3.76, 3.71, 10.193], [2.811, 6.475, 11.012], [6.418, 3.913, 7.188], [10.377, 4.962, 6.655], [2.784, 7.264, 5.764], [4.123, 7.39, 10.628], [2.494, 6.804, 12.544], [8.841, 5.258, 10.995], [8.726, 4.137, 16.974], [0.256, 6.779, 8.986], [4.65, 1.77, 12.192], [7.869, 7.671, 11.987], [2.973, 2.084, 7.068], [9.524, 7.433, 9.81], [0.846, 8.879, 5.421], [1.128, 7.539, 14.557], [8.918, 4.305, 6.41], [7.407, 2.038, 12.755], [4.483, 0.495, 24.361], [11.103, 7.492, 22.897], [6.969, 2.243, 22.597], [9.331, 5.789, 20.283], [6.967, 5.742, 22.604], [5.25, 7.475, 20.548], [4.877, 7.091, 17.082], [8.547, 2.064, 18.4], [5.723, 5.505, 18.842], [8.087, 7.57, 20.491], [1.718, 9.241, 22.605], [8.092, 5.926, 18.688], [1.715, 5.743, 22.61], [1.367, 7.48, 18.731], [8.25, 8.984, 18.397], [3.19, 2.243, 23.989], [7.057, 0.489, 18.743], [9.732, 3.991, 24.366], [9.692, 2.248, 22.402], [10.507, 9.542, 13.203], [10.947, 0.536, 20.764], [4.445, 2.25, 22.405], [8.389, 0.435, 20.29], [11.103, 3.992, 22.894], [4.681, 2.287, 20.266], [9.836, 9.875, 15.725], [1.575, 4.264, 18.862], [9.613, 2.247, 20.27], [6.968, 9.242, 22.602], [2.558, 6.131, 19.73], [10.918, 3.966, 20.741], [4.444, 9.24, 22.408], [4.481, 3.992, 24.364], [9.69, 5.742, 22.409], [3.189, 5.741, 23.994], [4.4, 9.411, 20.29], [5.713, 9.359, 18.758], [9.388, 9.127, 20.296], [3.189, 9.241, 23.992], [1.615, 0.285, 19.069], [9.732, 0.495, 24.356], [9.73, 7.492, 24.367], [8.438, 9.241, 23.99], [2.299, 0.862, 17.17], [11.106, 0.493, 22.889], [7.29, 3.991, 24.415], [4.44, 5.742, 22.407], [8.44, 2.243, 23.986], [4.48, 7.492, 24.362], [5.856, 0.493, 22.891], [7.293, 0.494, 24.415], [2.04, 3.991, 24.421], [4.364, 5.545, 20.276], [8.438, 5.741, 23.992], [11.067, 2.262, 18.793], [7.254, 4.077, 18.357], [2.043, 0.493, 24.415], [2.04, 7.494, 24.425], [7.29, 7.493, 24.418], [8.983, 7.737, 14.421], [5.732, 0.506, 20.756], [2.566, 8.948, 19.734], [5.852, 3.992, 22.89], [9.692, 9.238, 22.407], [5.609, 3.984, 20.878], [10.736, 7.511, 20.678], [1.718, 2.244, 22.602], [5.853, 7.49, 22.891], [4.973, 1.367, 15.721], [6.667, 7.385, 18.725], [2.534, 5.401, 17.299], [10.694, 5.697, 18.822], [2.94, 1.194, 15.494], [5.988, 2.271, 18.715], [9.749, 2.745, 17.064], [8.935, 8.434, 16.624], [0.978, 3.584, 16.8], [6.123, 1.075, 12.356], [5.252, 3.29, 14.938], [6.864, 2.718, 14.135], [4.901, 4.936, 14.375], [7.215, 9.552, 13.971], [6.311, 10.572, 15.342], [6.169, 4.483, 16.429], [3.712, 8.46, 16.102], [5.701, 6.19, 15.665], [7.328, 7.267, 16.604], [3.142, 9.94, 14.995], [4.174, 2.43, 13.58], [10.281, 7.432, 17.077], [7.373, 0.28, 16.735], [10.118, 0.632, 14.282], [3.699, 7.079, 14.861], [10.742, 9.341, 18.762], [3.337, 3.682, 19.678], [2.397, 8.435, 17.259], [1.325, 1.421, 14.381], [8.373, 3.911, 20.171]]}, "run_times": ["melt and quench of 2 cells with the learned potential PET-MAD, 64 runs (170 atoms): 3,146 to 6,176 s each on 4 vCPUs (AMD EPYC, Intel Xeon).", "r²SCAN relaxation, 128 runs (170 atoms): 121 to 944 s each on 16 vCPUs (AMD EPYC, Intel Xeon).", "HSE06 single point, 4 runs (170 atoms): 525 to 1,645 s each on 16 vCPUs (AMD EPYC, Intel Xeon)."]}